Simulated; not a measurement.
{"formula": "Eu2CdTl", "space_group": "Fm-3m", "property": "orbital make-up of the electronic states", "method": {"name": "r²SCAN, with Löwdin's projections of the states", "program": "our DFT code", "known_error": "In our tests on 61 crystals, our DFT code and VASP agreed within 0.05 eV on a centre and 1 point on a share nine times in ten, but another choice of orbitals often changes a share by 10 to 60% of itself, and typically moves a centre by 0.1 eV, or by 0.3 for an early metal's d and 0.7 for a metal's p."}, "notes": ["Our DFT code projects the states on free atoms' orbitals, made orthogonal by Löwdin's method, and our own script averages over energy, so counts and shares are approximate.", "A shell's centre is the mean energy of the middle 80% of its filled states, over all its element's atoms, and its marks are the means around their 10% and 90% points. Its count includes its share of the bonds, so a formally empty shell has one too.", "In our tests against measurement (in arXiv:1505.05245 and arXiv:2007.11150), r²SCAN put the d states of Zn and Cd 1.6 to 3.2 eV too high.", "Energies are from the Fermi level, and states are counted down to −12 eV, or −17 for Eu 5d, Cd 4d, Tl 6s and Tl 6p. A shell may have gaps between its marks, so its centre is a mean and needn't be a level. Weight in a distant band can pull a mark far out, and the centre too.", "Densities of states are of both spins, and are converged to about 5%, except beside narrow peaks and in dips. Those at the Fermi level are averaged over about 0.1 eV, so beside a steep edge they take in its tail.", "The rest of the states lies in shells that aren't named, such as most elements' outer s, or in no orbital, as between the atoms. Most metals' empty p shells aren't projected on, so their neighbours' counts and shares take in part of that weight.", "The d shell of Eu is wide enough to take in part of the neighbours' states, so its weight in the filled states and at the Fermi level can be too high.", "These states are calculated without spin–orbit coupling, which would split Eu 4f and Tl 6p.", "The remaining notes are on the crystal's structure and ground state.", "r²SCAN puts Eu's filled 4f levels too high, which narrows the gap of a compound of divalent Eu or closes it, and its volume can be 5% too small.", "r²SCAN can choose the wrong magnetic order in a metal."], "caution": "The crystal's structure or ground state is in some doubt; see the notes after the results.", "structure": {"cell": {"a": 7.862}, "sites": [["Eu", "8c", 0.25, 0.25, 0.25], ["Cd", "4a", 0, 0, 0], ["Tl", "4b", 0.5, 0.5, 0.5]], "relaxed_in": "r²SCAN", "starting_structure": "a calculated one from the Materials Project"}, "values": {"filled_shells": {"Eu 5d": {"electrons_per_atom": 1.7, "centre_eV": -2.09, "lower_mark_eV": -6.3, "upper_mark_eV": -0.3}, "Eu 4f": {"electrons_per_atom": 6.9, "centre_eV": -0.46, "lower_mark_eV": -0.6, "upper_mark_eV": -0.4}, "Cd 4d": {"electrons_per_atom": 9.9, "centre_eV": -9.04, "lower_mark_eV": -9.1, "upper_mark_eV": -9.0}, "Tl 6s": {"electrons_per_atom": 1.3, "centre_eV": -6.72, "lower_mark_eV": -7.3, "upper_mark_eV": -5.0}, "Tl 6p": {"electrons_per_atom": 2.3, "centre_eV": -1.34, "lower_mark_eV": -3.6, "upper_mark_eV": -0.3}}, "states_at_the_fermi_level_per_eV_per_atom": 0.73, "mean_states_per_eV_per_atom_in_ranges_from_the_fermi_level": {"−1.5 to 0 eV": 2.96, "−0.3 to 0 eV": 0.97, "0 to 0.3 eV": 0.67, "0 to 1.5 eV": 0.61}, "shares_at_the_fermi_level_percent": {"Eu 5d": 33, "Tl 6p": 32, "Eu 4f": 25, "Tl 6s": 1, "the rest": 8}, "states_at_the_fermi_level_per_eV_per_atom_of_its_element": {"Eu 5d": 0.48, "Eu 4f": 0.37, "Cd 4d": 0.009, "Tl 6s": 0.032, "Tl 6p": 0.92}}, "ground_state": {"method": "r²SCAN", "program": "our DFT code", "energy_above_hull_meV_per_atom": 0, "magnetic_order": "antiferromagnetic"}, "notes_on_the_results": {"notes": ["Within 1.5 eV of the Fermi level the density of states, per eV and atom and averaged over about 0.1 eV, is highest (14.35) at −0.45 eV. It stays above half of that from −0.58 to −0.38 eV. Within 1.5 eV of the Fermi level it is lowest (0.46) at +0.40 eV.", "The remaining notes are on the crystal's structure and ground state.", "In its magnetic order, a distortion strains the crystal by up to 1.0%, which is averaged out in the structure that is given."]}, "run_times": {"this_property": ["Our DFT code, r²SCAN single point with density of states (8 atoms, 245 k-points, 1,296-point k-mesh for the density of states, spin-polarised): 36 s on 16 vCPUs (AMD EPYC)."]}}